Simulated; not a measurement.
{"formula": "LiNbO2", "space_group": "R3m", "property": "band gap's change with temperature", "method": {"name": "the non-adiabatic theory of Allen, Heine and Cardona, with r²SCAN's electrons and harmonic phonons from displaced atoms in a supercell, and a learned potential's thermal expansion", "program": "VASP 6.6.1, with our DFT code for the Born charges, the electronic permittivity and the expansion's effect on the gap; UPET 0.3.1 for the learned potentials; phonopy 4.13.0 to test the phonons; and our own scripts for the force constants, the longest polar waves, Fröhlich's estimate and the expansion", "known_error": "In our tests on tetrahedral group IV, III–V and II–VI semiconductors, 12 slopes near 300 K were typically 12% off measurement, mostly too gentle, and 15 zero-point shifts 40% off (most against the values in Miglio et al., arXiv:2011.12765), mostly too large in size, but other crystals may err far more: in LiH the method missed nearly all of the gap's measured fall from 0 to 300 K."}, "notes": ["Each shift, and each change of the cell, is from the static crystal, whose atoms are at rest. A band edge's shift is positive upward in energy. The edges' wave vectors are the ground state's, and a real or warm crystal may order its valleys otherwise. Excitons, spin–orbit coupling and the phonons' anharmonicity are left out.", "The thermal expansion is by the quasi-harmonic approximation to first order, in the learned potential PET-OMAD, on a structure that the potential relaxed and DFT didn't. Its strains are put on the cell that is given, and DFT gives their effect on the gap.", "Such potentials' expansions are typically 10 to 20% off measurement, and sometimes far more, and they often err on which axis expands more.", "The phonons were calculated in one supercell, of 128 atoms and with one wave vector for its electrons, and interpolated to a mesh of 40×40×40, with a correction for longer polar waves.", "A broadening of the levels by 20 meV leaves the polar phonons' part of the slope unsure by about 20%, and usually too steep.", "The interpolation has the atoms' dipoles but not their quadrupoles, which overstates the piezoelectric coupling to sound, and can steepen the gap's fall by a few hundredths of a meV/K.", "Fröhlich's binding, αħω, is what the field of the polar phonons alone would give a carrier at its band edge, and is only for comparison. Its mass is the square of the mean of √m over directions and over the edge's bands, a polar phonon's energy from the edge.", "A band edge's k is in the reciprocal vectors of the cell that is given.", "The gap at 300 K is the ground state's gap plus the shift, so it has that gap's error.", "The remaining notes are on the crystal's structure and ground state.", "The gap in r²SCAN is typically 20 to 30% too narrow, by our tests."], "caution": "Some of these results are doubtful; see the notes after them.", "values": {"slope_at_300_K_meV_per_K": -0.52, "zero_point_shift_meV": -290, "shift_at_300_K_meV": -378, "change_from_0_to_300_K_meV": -88, "band_gap_at_300_K_in_r²SCAN_eV": 1.5, "by_vibrations_at_a_fixed_lattice": {"slope_at_300_K_meV_per_K": -0.5, "zero_point_shift_meV": -282, "shift_at_300_K_meV": -366}, "by_thermal_expansion": {"slope_at_300_K_meV_per_K": -0.03, "zero_point_shift_meV": -8, "shift_at_300_K_meV": -12}, "valence_edge_at_a_fixed_lattice": {"at": "the zone-boundary point k = (0, 0, 1.5)", "slope_at_300_K_meV_per_K": 0.06, "zero_point_shift_meV": 68, "shift_at_300_K_meV": 76}, "conduction_edge_at_a_fixed_lattice": {"at": "the zone-boundary point k = (0, 0, 1.5)", "slope_at_300_K_meV_per_K": -0.43, "zero_point_shift_meV": -214, "shift_at_300_K_meV": -290}, "frohlich_coupling": {"hole": 0.8, "electron": 1.7}, "frohlich_binding_meV": {"hole": 50, "electron": 115}, "frohlich_mass_m_e": {"hole": 0.72, "electron": 2.8}, "mean_electronic_permittivity": 8.2, "mean_static_permittivity": 14.3, "mean_polar_phonon_meV": 62, "mean_phonon_meV": 49, "rms_displacement_along_one_axis_pm": {"Li": {"0 K": 8.8, "300 K": 11.7}, "O": {"0 K": 5.0, "300 K": 6.6}, "Nb": {"0 K": 2.8, "300 K": 4.8}}, "volume_change_in_a_learned_potential_percent": {"0 K": 1.19, "300 K": 1.82}, "axes_change_at_300_K_in_a_learned_potential_percent": {"a": 0.39, "c": 1.04}}, "structure": {"cell": {"a": 2.896, "c": 15.904}, "sites": [["Li", "3a", 0, 0, 0], ["Nb", "3a", 0, 0, 0.1717], ["O", "3a", 0, 0, 0.4216], ["O", "3a", 0, 0, 0.5889]], "relaxed_in": "r²SCAN", "starting_structure": "a calculated one from the Alexandria database"}, "ground_state": {"method": "r²SCAN", "program": "our DFT code", "energy_above_hull_meV_per_atom": 26, "band_gap_eV": 1.88, "magnetic_order": "none"}, "notes_on_the_results": {"notes": ["A second learned potential, PET-MAD, gives its own expansion, likewise of a structure that it relaxed, which moves the gap by −11 meV at 0 K and −16 meV at 300 K, with a slope of −0.035 meV/K.", "Halving that mesh moves the shifts at 0 and 300 K by 19 and 17 meV, and the slope by 0.00 meV/K.", "Another valley lies close to the conduction edge, and may shift differently.", "In VASP's runs for the vibrations, the gap between the wave vectors of the ground state's edges is 1.87 eV before any shift.", "The remaining notes are on the crystal's structure and ground state.", "The crystal lies 26 meV per atom above another structure of this formula, a measured one (COD 1008671) in space group P6_3/mmc."]}, "run_times": {"this_property": ["Our DFT code, r²SCAN single point, 8 runs (4 atoms): from 4 s (400 k-points) to 7 s (1,323 k-points) on 4 vCPUs (AMD EPYC), summing to 51 s.", "Our DFT code, r²SCAN DFPT permittivity and Born charges with their ground state (4 atoms, 400 k-points, further k-points of its own for the field's response): 17 s on 4 vCPUs (AMD EPYC).", "The learned potential PET-OMAD, relaxation, and quasi-harmonic phonons in supercells (4-atom unit cell): 40 s on 4 vCPUs (AMD EPYC).", "Our DFT code, r²SCAN single point with band energies, 9 runs (4 atoms, 256 k-points): from 5 s (bands at 69 k-points) to 6 s (bands at 70 k-points) on 4 vCPUs (AMD EPYC), summing to 47 s.", "The learned potential PET-MAD, relaxation, and quasi-harmonic phonons in supercells (4-atom unit cell): 66 s on 4 vCPUs (AMD EPYC)."]}}